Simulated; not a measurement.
{"formula": "Ca2Pt3Sn5", "space_group": "Pnma", "property": "relaxed structure and formation energy", "method": {"name": "r²SCAN", "program": "our DFT code", "known_error": "On alloys and other crystals with few anions or none in our tests, it missed measured formation enthalpies by 0.05 eV per atom and volumes by 1.5% on average. Its competing phases and elements may have used any of our builds. Put on one zero, their energies agreed within 0.13 meV per atom in nine of ten, but about one magnetic run in fifty ended in another state."}, "notes": ["A learned potential took the relaxation's first steps, and DFT finished it. No distortion of lower symmetry was looked for, except any that an order of spins or orbitals brings, so the crystal may be unstable against one.", "The values with spin–orbit coupling rest on a further run, with no atom moved. All the others leave it out. In our tests on six compounds, our DFT code and VASP differed by 0.01 eV per atom on average in the coupling's effect on the formation energy.", "The hull is built from a list of measured and predicted phases of these elements, in the same method. Most of those were relaxed by a learned potential and then loosely by DFT, which in a few left the potential's cell as it was.", "In our tests the cohesive energies of 22 transition metals missed by 0.4 eV per atom on average, and a compound carries its elements' errors in proportion.", "The states at the Fermi level are averaged over about 0.1 eV.", "A label such as Ca1 counts that element's sites, in the structure's order.", "The formation energy is relative to fcc Ca, fcc Pt and grey Sn.", "Our list of phases has no other structure of this formula, so none was compared.", "r²SCAN puts grey tin, the reference for Sn, about 0.1 eV per atom too far below white tin, the metal (against the real difference in Mehl et al., arXiv:2010.07168). So a metal's formation energy can be about 0.1 eV too high for each Sn atom, as our fit to measured intermetallics also finds, with a wide scatter. That changes its energy above the hull only where elemental Sn is a competing phase."], "structure": {"cell": {"a": 7.417, "b": 4.47, "c": 26.569}, "sites": [["Ca", "4c", 0.2158, 0.25, 0.2266], ["Ca", "4c", 0.2481, 0.25, 0.9228], ["Pt", "4c", 0.2445, 0.25, 0.528], ["Pt", "4c", 0.4609, 0.25, 0.3574], ["Pt", "4c", 0.499, 0.25, 0.8003], ["Sn", "4c", 0.0393, 0.25, 0.0434], ["Sn", "4c", 0.0943, 0.25, 0.347], ["Sn", "4c", 0.1212, 0.25, 0.7977], ["Sn", "4c", 0.2899, 0.25, 0.6316], ["Sn", "4c", 0.4643, 0.25, 0.0431]], "relaxed_in": "r²SCAN", "before_relaxation": {"source": "a calculated one from the Materials Project", "space_group": "Pnma", "cell": {"a": 7.392, "b": 4.491, "c": 26.591}, "sites": [["Ca", "4c", 0.215, 0.25, 0.227], ["Ca", "4c", 0.2484, 0.25, 0.9227], ["Pt", "4c", 0.2446, 0.25, 0.5279], ["Pt", "4c", 0.4596, 0.25, 0.3574], ["Pt", "4c", 0.4998, 0.25, 0.8003], ["Sn", "4c", 0.0394, 0.25, 0.0434], ["Sn", "4c", 0.0917, 0.25, 0.347], ["Sn", "4c", 0.1202, 0.25, 0.7978], ["Sn", "4c", 0.2901, 0.25, 0.6314], ["Sn", "4c", 0.4641, 0.25, 0.0431]]}}, "values": {"formation_energy_eV_per_atom": -0.773, "energy_above_hull_meV_per_atom": 0, "cohesive_energy_eV_per_atom": 4.52, "band_gap_eV": 0.0, "states_at_fermi_level_per_eV_per_atom": 0.26, "unenhanced_sommerfeld_coefficient_mJ_per_K2_per_mol_of_atoms": 0.62, "density_g_per_cm3": 9.49, "volume_Å3_per_atom": 22.02, "magnetic_order": "none", "formation_energy_with_spin_orbit_eV_per_atom": -0.754, "band_gap_with_spin_orbit_eV": 0.0, "states_at_fermi_level_with_spin_orbit_per_eV_per_atom": 0.27, "dimensions_of_bonding": 3, "is_polar": false, "nearest_neighbours_Å": {"Pt–Sn": 2.65, "Ca–Pt": 2.93, "Ca–Sn": 3.17}, "neighbours": {"Ca1": "5 Pt (1 at 2.93, 2 at 3.16 and 2 at 3.37 Å) and 8 Sn at 3.17 to 3.42 Å", "Ca2": "10 Sn at 3.22 to 3.69 Å and 4 Pt (2 at 3.23 and 2 at 3.58 Å) [1 more Sn at 4.27 Å]", "Pt1": "7 Sn at 2.75 to 2.89 Å and 2 Ca at 3.58 Å", "Pt2": "6 Sn at 2.70 to 2.92 Å and 3 Ca (1 at 2.93 and 2 at 3.23 Å)", "Pt3": "5 Sn at 2.65 to 2.82 Å and 4 Ca (2 at 3.16 and 2 at 3.37 Å)", "Sn1": "4 Pt (1 at 2.70, 2 at 2.78 and 1 at 2.89 Å), 5 Sn (1 at 3.15, 2 at 3.26 and 2 at 3.48 Å) and 3 Ca (2 at 3.22 and 1 at 3.56 Å)", "Sn2": "3 Pt (2 at 2.65 and 1 at 2.73 Å), 3 Sn (1 at 3.08 and 2 at 3.34 Å) and 4 Ca (2 at 3.23, 1 at 3.32 and 1 at 3.42 Å)", "Sn3": "4 Pt (1 at 2.76, 1 at 2.80 and 2 at 2.81 Å), 3 Sn (1 at 3.09 and 2 at 3.34 Å) and 5 Ca (2 at 3.17, 2 at 3.41 and 1 at 3.45 Å)", "Sn4": "4 Pt (1 at 2.77, 1 at 2.82 and 2 at 2.92 Å), 1 Sn at 3.09 Å and 3 Ca (2 at 3.37 and 1 at 3.69 Å) [4 more Sn at 3.48 to 3.67 Å]", "Sn5": "3 Pt (2 at 2.75 and 1 at 2.81 Å), 4 Sn (1 at 3.08, 1 at 3.15 and 2 at 3.24 Å) and 3 Ca (2 at 3.22 and 1 at 3.57 Å)"}, "shortest_distances_of_other_pairs_Å": {"Ca–Ca": 3.91}, "lowest_mixture_of_other_formulas": [{"formula": "CaPtSn2", "space_group": "Cmcm", "share_of_atoms": 0.4, "formation_energy_eV_per_atom": -0.767, "structure_is_by_analogy": true}, {"formula": "PtSn2", "space_group": "Fm-3m", "share_of_atoms": 0.3, "formation_energy_eV_per_atom": -0.438, "structure_is_from": "the Materials Project"}, {"formula": "CaPtSn", "space_group": "Pnma", "share_of_atoms": 0.3, "formation_energy_eV_per_atom": -1.0, "structure_is_from": "the Materials Project"}], "energy_above_that_mixture_meV_per_atom": -35}, "notes_on_the_results": {"notes": ["The relaxed crystal is itself among the listed phases, one from the Materials Project, and the Materials Project or the COD lists a sample in its space group.", "No lower state came from starting with parallel spins."]}, "run_times": {"relaxation_and_ground_state": ["The learned potential PET-MAD, first guess at the structure, which DFT may not use (40 atoms): 16 s on 4 vCPUs (AMD EPYC).", "Our DFT code, r²SCAN single point, 5 runs (40 atoms): from 14 s (36 k-points, light settings) to 47 s (96 k-points) on 16 vCPUs (AMD EPYC), summing to 2.2 min.", "Our DFT code, r²SCAN relaxation (40 atoms, 48 k-points, 6 steps): 46 s on 16 vCPUs (AMD EPYC).", "Our DFT code, r²SCAN single point with band energies (40 atoms, 56 k-points, bands at 70 k-points): 69 s on 16 vCPUs (AMD EPYC).", "Our DFT code, r²SCAN single point with density of states (40 atoms, 24 k-points, 192-point k-mesh for the density of states): 45 s on 16 vCPUs (AMD EPYC).", "Our DFT code, r²SCAN+SOC single point with density of states (40 atoms, 24 k-points, 192-point k-mesh for the density of states): 3.6 min on 16 vCPUs (AMD EPYC).", "Together these used 2.3 vCPU-hours."]}}